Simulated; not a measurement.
{"formula": "Co6NiPt5", "space_group": "Immm", "property": "magnetic ground state among collinear orders", "method": {"name": "r²SCAN", "program": "dft", "known_error": "On metals of V to Ni other than oxides and halides in our tests, it told rightly whether a magnet has a net moment or is an antiferromagnet in 82 of 96, made strong magnets' net moments 14% too large on average, and gave moments to 13 of 22 that have no magnetic order. Its competing phases and elements may have used any of our builds. Put on one zero, their energies agreed within 0.13 meV per atom in nine of ten, but about one magnetic run in fifty ended in another state."}, "notes": ["The moments are spins alone, and a site's is that within a sphere whose radius is about 0.4 of its atom's shortest bond.", "A label such as Co1 counts that element's sites, in the structure's order.", "The values with spin–orbit coupling rest on a further run, with no atom moved and the spins started along c. All the others leave it out.", "Moments that are too large can reverse the polarisation's sign, as they do in iron.", "r²SCAN puts the magnetic metals Cr, Fe and Co too low in energy beside many of their compounds, so one that has been made can seem unstable, most of all where that element is among its competing phases.", "In our tests r²SCAN made most magnetic metals' net moments too large, a few by over half. A weak moment can be several times too large, and even a large one may not be real."], "caution": "Some of these results are doubtful; see the notes after them.", "values": {"magnetic_order": "ferromagnetic", "kind_of_order_is_decided_in_this_method": true, "net_moment_μB_per_formula_unit": 14.9, "magnetisation_T": 1.12, "site_moments_μB": {"Co1": 2.18, "Co2": 2.17, "Ni": 0.86, "Pt1": 0.38, "Pt2": 0.4, "Pt3": 0.38}, "spin_polarisation_at_fermi_level_percent": -53, "with_spin_orbit": {"sizes_of_spin_moments_μB": {"Co": 2.16, "Ni": 0.84, "Pt": 0.37}, "net_spin_moment_μB_per_formula_unit": 14.74}, "without_it_on_the_same_k_points": {"sizes_of_spin_moments_μB": {"Co": 2.16, "Ni": 0.85, "Pt": 0.38}, "net_spin_moment_μB_per_formula_unit": 14.77}, "list_of_orders": [{"order": "parallel spins", "energy_meV_per_magnetic_atom": 0}, {"order": "spins opposed in none of the Co1–Co2 pairs at 2.61 Å, none of the Co2–Co2 pairs at 2.69 Å and 1/3 of the Co1–Co1 pairs at 3.70 Å (no moment on Ni)", "energy_meV_per_magnetic_atom": 76}, {"order": "spins opposed in none of the Co1–Co2 pairs at 2.61 Å, all of the Co2–Co2 pairs at 2.69 Å and none of the Co1–Co1 pairs at 3.70 Å", "energy_meV_per_magnetic_atom": 92}, {"order": "spins opposed in all of the Co1–Co2 pairs at 2.61 Å, all of the Co2–Co2 pairs at 2.69 Å and 1/3 of the Co1–Co1 pairs at 3.70 Å (0.2 μB on Ni)", "energy_meV_per_magnetic_atom": 170}]}, "structure": {"cell": {"a": 3.714, "b": 7.465, "c": 11.208}, "sites": [["Co", "4g", 0, 0.247, 0], ["Co", "8l", 0, 0.2522, 0.3371], ["Ni", "2b", 0, 0.5, 0.5], ["Pt", "2c", 0.5, 0.5, 0], ["Pt", "4i", 0, 0, 0.1582], ["Pt", "4j", 0.5, 0, 0.3304]], "relaxed_in": "r²SCAN", "starting_structure": "a calculated one from the Alexandria database"}, "ground_state": {"method": "r²SCAN", "program": "dft", "energy_above_hull_meV_per_atom": 19}, "notes_on_the_results": {"notes": ["By their coarse meshes of k-points, the list's energies can be several meV off.", "The polarisation is averaged over about 0.1 eV, and is negative since it favours the minority spin.", "This is the lowest state found from 19 collinear starts. The list's distances and energies, per Co or Ni atom, are from rougher runs with fewer k-points, on the structure relaxed from parallel spins. With the two compared states relaxed and with the full k-points, the best other state lies 62 meV per Co or Ni atom higher. The list leaves out further states, from +102 up."]}}